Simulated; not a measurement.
{"formula": "La(CO3)F", "space_group": "P-62m", "property": "point defect", "of": {"defect": "Mg on La's site"}, "method": {"name": "r²SCAN supercell at one k-point, searched from several starting structures in PBEsol, corrected for its size, and set against HSE06's band edges", "program": "VASP 6.6.1, with our DFT code for the band edges and the permittivity, and pydefect 0.10.1 for the correction", "known_error": "Twenty-four acceptors' levels were 0.26 eV from measured ones on average, and mostly too deep; formation energies were 0.5 eV off for Schottky and Frenkel pairs, nearly all in halides, and a like calculation of neutral oxygen vacancies was 0.8 eV off."}, "notes": ["Charges from +1 to −1 were calculated, in a supercell of 108 atoms whose images lie 9.8 Å apart. There, at one mean-value k-point, away from Γ, VASP relaxed eight defect structures with PBEsol, and then, with r²SCAN, the best at each charge that the defect held. A relaxation stops, often at its first step in the second functional, once it is predicted to gain under 4 meV more in the first or 8 meV in the second, and that gain is counted. One that runs out of steps may have up to 50 meV left. The size correction (after Kumagai and Oba) uses a static permittivity of 12.6 to 13.6 by axis.", "The remaining notes are on the crystal's structure and ground state.", "The gap in r²SCAN is typically 20 to 30% too narrow, by our tests."], "caution": "Some of these results are doubtful; see the notes after them.", "structure": {"cell": {"a": 7.254, "c": 4.922}, "sites": [["La", "3f", 0.3271, 0, 0], ["C", "3g", 0.6015, 0, 0.5], ["O", "3g", 0.4231, 0, 0.5], ["O", "6i", 0.6853, 0, 0.2715], ["F", "1a", 0, 0, 0], ["F", "2c", "1/3", "2/3", 0]], "relaxed_in": "r²SCAN", "starting_structure": "a calculated one from the Materials Project"}, "values": {"host_band_gap_eV": 6.84, "stable_charges": [0, -1], "further_charges_may_be_stable": true, "transition_levels": [{"charges": "0/-1", "above_valence_band_eV": null, "below_conduction_band_eV": null}], "formation_energy_with_fermi_level_at_valence_band_top_eV": {"0": null, "-1": 3.9}, "formation_energy_with_fermi_level_in_mid_gap_eV": 0.48, "growth_for_these_energies": {"favours_the_defect": "most", "chemical_potentials_from_elements_at_0_K_eV": {"Mg": -5.86, "La": -9.58}, "in_equilibrium_with": ["O₂ gas at 1000 K and 1 bar", "solid CO₂ from the Materials Project", "solid MgF₂ from the Materials Project", "solid MgCO₃ from the Materials Project"]}}, "ground_state": {"method": "r²SCAN", "program": "our DFT code", "energy_above_hull_meV_per_atom": 0, "magnetic_order": "none"}, "notes_on_the_results": {"notes": ["The perfect crystal gains by a distortion that a defect or a carrier set off in another calculation, so it is probably unstable at 0 K, and these numbers are for the undistorted form.", "Aligned by the mean electrostatic potential, HSE06's valence-band top lies 0.85 eV below r²SCAN's, and its conduction-band bottom 1.06 eV above r²SCAN's, whose gap is 4.93 eV with the supercell's settings. Unless it is said below, a deep level stays put while those edges move, so its depth changes by that edge's shift.", "The level (0/−1) isn't settled: at a charge of 0, not every starting structure settled in the search for a distortion that traps its hole. It isn't known whether the defect can turn positive.", "At a charge of −1, it has 3 F at 2.05 to 2.15 Å and 4 O at 2.18 to 3.00 Å, where La had 3 F at 2.37 to 2.44 Å and 8 O at 2.56 to 2.92 Å (of which 4 O are now 2.97 Å away).", "Much of the conduction-band bottom lies on La, whose 4f levels r²SCAN misplaces, so the defect's levels are less sure than usual.", "These further numbers aren't settled. At a charge of 0 the search for a trapped hole found one that is bound by 1.95 eV, but its atoms hadn't come to rest. The distortion that traps the hole costs 1.51 eV, so that its light would peak at 3.38 eV. With a calculated band mass of 2.4 free-electron masses, a hydrogen-like model would bind the hole at a charge of 0 by roughly 0.2 eV, though it doesn't hold for so tight an orbit.", "These numbers aren't settled, and are only for information. With the Fermi level at the valence-band top, the formation energy came out at 3.71 eV or less at a charge of 0. A bound isn't a run's energy, but that of the next charge with a weakly bound carrier added.", "F₂ and O₂ are taken as no richer than at 1000 K and 1 bar, and all else is at 0 K. With the Fermi level less than 2.94 eV below the conduction-band bottom its energy is below zero, so it would form until it had pushed the Fermi level back.", "Only the nearest neighbours are listed, so longer bonds may be left out. HSE06 often makes so wide a gap too narrow, by a few tenths of an eV or, in the widest, by over 2 eV, so levels may lie further from one edge or both than is given, and one just inside the true gap may be missed. The edges' error also passes into the formation energies of charged states, and of those with a shallow or localised carrier."]}, "run_times": {"this_property": ["Our DFT code, r²SCAN single point (18 atoms, 80 k-points): 11 s on 4 vCPUs (AMD EPYC).", "Our DFT code, HSE06 single point with band energies (18 atoms, 36 k-points, bands at 2 k-points): 55 s on 16 vCPUs (AMD EPYC).", "Our DFT code, r²SCAN single point with band energies (18 atoms, 96 k-points, bands at 4 k-points): 11 s on 4 vCPUs (AMD EPYC).", "Our DFT code, r²SCAN DFPT Γ-point phonons, permittivity and Born charges with their ground state (18 atoms, 80 k-points, further k-points of its own for the field's response): 50 s on 16 vCPUs (AMD EPYC).", "pydefect, finite-size charge corrections, 26 runs: 2 to 5 s each on 4 vCPUs, summing to 74 s.", "Its runs, timed or not, include those on the perfect crystal, and any on an element, but not those behind its hull of competing phases."]}}